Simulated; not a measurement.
{"formula": "Ag2CdSBr2", "space_group": "Cmc2_1", "property": "spin–orbit splittings at the band edges", "method": {"name": "r²SCAN with spin–orbit coupling", "program": "dft", "known_error": "In our tests on 11 semiconductors with no atom heavier than tellurium, r²SCAN's split-off energies were typically 5% under the measured ones (in Carrier and Wei, arXiv:cond-mat/0403409), while its gaps are usually too narrow, and its spin splittings have had only one test against measurement (Sakano et al., arXiv:1205.3005)."}, "notes": ["The bands, and so the gap, were made self-consistent with spin–orbit coupling, with no atom moved.", "Coordinates of k are in the reciprocal axes of the conventional cell.", "The remaining notes are on the crystal's structure and ground state.", "r²SCAN+rVV10 puts Cu's and Ag's filled d levels too high, so such a compound's gap is typically 1 to 2 eV too narrow, and can close."], "caution": "The crystal's structure or ground state is in some doubt; see the notes after the results.", "values": {"r²SCAN_gap_without_the_coupling_eV": 1.49, "r²SCAN_gap_with_the_coupling_eV": 1.46, "valence_top_at": "near k = (0.25, 0, 0)", "conduction_bottom_at": "Γ", "valence_spin_splitting_meV": 42, "conduction_spin_splitting_meV": 0, "conduction_spin_splitting_coefficient_α_eV_Å": 0.05}, "structure": {"cell": {"a": 14.061, "b": 6.738, "c": 6.448}, "sites": [["Ag", "8b", 0.1561, 0.0923, 0], ["Cd", "4a", 0, 0.4419, 0.3865], ["S", "4a", 0, 0.2391, 0.0737], ["Br", "8b", 0.1652, 0.2993, 0.5925]], "relaxed_in": "r²SCAN+rVV10", "starting_structure": "a calculated one, made by putting other elements into a structure from the Materials Project or the Crystallography Open Database and relaxing it with the learned potential PET-OMat"}, "ground_state": {"method": "r²SCAN+rVV10", "program": "dft", "energy_above_hull_meV_per_atom": 82, "magnetic_order": "none"}, "notes_on_the_results": {"notes": ["Without the coupling, neither edge is a threefold level that lies clear of the other bands, so no split-off energy is given.", "Spins at the valence edge: the band's two branches lie 42 meV apart. The edge lies 0.112 Å⁻¹ from Γ, where time reversal makes them meet, and 81 meV higher than the band there. That is more than the splitting, so the edge has been moved by something else, and no linear coefficient describes it. Close to Γ the band's branches part by 2αk, with α of 0.43 eV Å along [1 0 0], 0.08 along [0 1 0], and next to nothing at right angles to both, which doesn't count as the edge's.", "Spins at the conduction edge: the band's two branches lie within 1 meV of each other. Near Γ they part by 2αk, with a linear coefficient α of 0.05 eV Å along [0 1 0] and next to nothing across it. The spins keep mostly to one axis, along [1 0 0]. Their component along it makes up 100% of their squared length, with each direction of k weighted by its splitting squared. Rashba's pattern makes up 55% of the spins' squared length, with the same weights.", "The remaining notes are on the crystal's structure and ground state.", "The crystal's relaxation moved far from the starting structure."]}, "run_times": {"this_property": ["r²SCAN single point, 2 runs (12 atoms): 18 s (36 k-points) and 40 s (128 k-points) on 4 vCPUs (Intel Xeon).", "r²SCAN single point with band energies (12 atoms, 36 k-points, bands at 64 k-points): 13 s on 16 vCPUs (Intel Xeon).", "r²SCAN single point with band energies, 3 runs (12 atoms, 36 k-points): from 25 s (bands at 15 k-points) to 36 s (bands at 19 k-points) on 4 vCPUs (Intel Xeon), summing to 96 s.", "r²SCAN+SOC single point with band energies (12 atoms, 36 k-points, with a search for the band edges over many further k-points): 63 s on 16 vCPUs (Intel Xeon).", "Together these used 31 vCPU-minutes."]}}